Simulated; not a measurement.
{"formula": "SrSi7P10", "space_group": "P1", "property": "refractive index and optical absorption", "method": {"name": "r²SCAN by independent particles, moved to HSE06's gap, without excitons, local fields, phonons or spin–orbit coupling", "program": "dft", "known_error": "In our tests on 54 crystals with direct gaps over 1.2 eV, it missed the refractive index measured below the gap by 3% on average, while Abbe numbers were about a quarter too high, and absorption near the edge was often only half the measured."}, "notes": ["The onsets share the error of HSE06's gap. In our tests on 150 semiconductors to which it gave 1 to 4 eV, HSE06 missed the measured gap by 0.3 eV on average, and was up to about 1 eV too narrow in ionic ones.", "Coordinates of k are in the reciprocal axes of the conventional cell."], "caution": "Some of these results are doubtful; see the notes after them.", "values": {"refractive_index_at_long_wavelengths": 3.17, "electronic_permittivity": 10.1, "refractive_index_at_589_nm": 3.62, "refractive_index_at_589_nm_by_polarisation": {"nearly perpendicular to the bc plane": 3.52, "at 53° from b": 3.65, "at 36° from c": 3.7}, "birefringence_at_long_wavelengths": 0.117, "birefringence_at_589_nm": 0.174, "abbe_number": null, "onset_of_direct_absorption_at_1_per_μm_eV": 1.7, "onset_above_band_gap_eV": 0.34, "onset_of_direct_absorption_at_10_per_μm_eV": 2.56, "direct_absorption_at_589_nm_per_μm": 4.1, "efficiency_of_an_ideal_solar_cell_0.5_μm_thick_by_direct_absorption_percent": 22.5}, "structure": {"cell": {"a": 6.183, "b": 8.098, "c": 8.192, "alpha": 106.78, "beta": 99.14, "gamma": 105.19}, "sites": [["Sr", "1a", -0.0001, 0.0031, 0.0009], ["Si", "1a", 0.0431, 0.8233, 0.4479], ["Si", "1a", 0.2344, 0.5838, 0.0866], ["Si", "1a", 0.4195, 0.2964, 0.7403], ["Si", "1a", 0.4875, 0.6387, 0.5226], ["Si", "1a", 0.5704, 0.0096, 0.363], ["Si", "1a", 0.6661, 0.3803, 0.1713], ["Si", "1a", 0.9499, 0.4619, 0.6195], ["P", "1a", 0.1026, 0.3516, 0.8182], ["P", "1a", 0.2133, 0.7253, 0.6467], ["P", "1a", 0.2797, 0.0918, 0.4565], ["P", "1a", 0.3507, 0.4271, 0.2509], ["P", "1a", 0.4433, 0.8461, 0.0811], ["P", "1a", 0.5449, 0.1609, 0.9138], ["P", "1a", 0.672, 0.5546, 0.7284], ["P", "1a", 0.758, 0.9048, 0.5586], ["P", "1a", 0.8392, 0.2518, 0.3473], ["P", "1a", 0.916, 0.6388, 0.1642]], "relaxed_in": "r²SCAN", "starting_structure": "a calculated one from the Open Quantum Materials Database"}, "ground_state": {"method": "r²SCAN", "program": "dft", "energy_above_hull_meV_per_atom": 0, "magnetic_order": "none"}, "notes_on_the_results": {"notes": ["Every transition is moved up by 0.36 eV, which makes the least direct gap 1.48 eV, as in HSE06. The band gap in HSE06 is 1.36 eV, and without phonons nothing is absorbed between the two.", "The transition across r²SCAN's least direct gap, at the zone-boundary point k = (0.5, −0.5, 0.5), is weak: its Kane energy 2|p|²/m is 0.15 eV, as a mean over polarisations. The first transition at that point whose mean Kane energy is 1 eV or more lies 1.21 eV higher.", "Some polarisation reaches 1 per μm at 1.61 eV, and at 1.86 eV all of them do, a spread of 0.24 eV.", "Up to 8 eV, the mean ε₂, smoothed, has a peak of 19 at 5.5 eV.", "Light of 589 nm lies above the direct gap, so the index there is the real part of a complex one, which we haven't tested and which can change fast with the wavelength. The mean index rises by 0.2821 from 656 to 486 nm, for an Abbe number of 9.3, which doesn't count, since the crystal absorbs at or near those wavelengths.", "Sunlight (AM1.5G) offers 34.5 mA/cm² above the band gap of 1.36 eV, of which a film 500 nm thick on a mirror, with no reflection at its front, absorbs 23.3. With only the radiative loss of a perfect absorber with that gap, a film's efficiency would be 22.5%.", "The remaining notes are on the crystal's structure and ground state.", "At its size, the gap in r²SCAN is typically 20 to 40% too narrow, by our tests, and can be under half the real one."]}, "run_times": {"this_property": ["HSE06 single point with band energies (18 atoms, 45 k-points, bands at 5 k-points): 3.5 min on 32 vCPUs (Intel Xeon).", "r²SCAN single point with independent-particle optics, 2 runs (18 atoms, 48 k-points): 20 s (1 k-point for the optics, 31 empty bands) and 78 s (76 empty bands) on 16 vCPUs (AMD EPYC).", "Together these used 2.3 vCPU-hours."]}}